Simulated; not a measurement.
{"formula": "Cr2IrC", "space_group": "R3m", "property": "plasma frequency and Fermi velocity", "method": {"name": "r²SCAN", "program": "The DFT code and BoltzTraP2 26.3.1", "known_error": "In our tests on 28 metals, its plasma frequencies missed the measured ones by 13% in the median and were mostly too high, most of all in the magnets Fe and FeSn, at 1.7 and 2.6 times the measured."}, "notes": ["BoltzTraP2 interpolated the bands from 623 irreducible k-points. The sums over the Fermi surface are at 300 K, without spin–orbit coupling, averaged over magnetic domains. The plasma frequency is Drude's, unscreened. All electrons are taken to have one mean free path λ, which isn't calculated. Correlations that make electrons heavier are left out.", "These are the figures of the magnetic order that is given, and can change much with that order.", "The remaining notes are on the crystal's structure and ground state.", "r²SCAN puts the magnetic metals Cr, Fe and Co too low in energy beside many of their compounds, so one that has been made can seem unstable, most of all where that element is among its competing phases.", "r²SCAN can give a metal moments that are too large, or that the real one lacks, and can choose the wrong order."], "caution": "The crystal's structure or ground state is in some doubt; see the notes after the results.", "values": {"plasma_frequency_eV": 3.81, "rms_fermi_velocity_1e5_m_per_s": 2.95, "resistivity_times_mean_free_path_1e-16_ohm_m2": 10.9, "lowest_plasma_frequency_eV": 2.59, "highest_plasma_frequency_eV": 4.29, "resistivity_times_mean_free_path_along_best_axis_1e-16_ohm_m2": 9.06, "resistivity_times_mean_free_path_along_worst_axis_1e-16_ohm_m2": 18.1}, "structure": {"cell": {"a": 2.774, "c": 19.538}, "sites": [["Cr", "3a", 0, 0, 0], ["Cr", "3a", 0, 0, 0.2169], ["Ir", "3a", 0, 0, 0.4434], ["C", "3a", 0, 0, 0.6056]], "relaxed_in": "r²SCAN", "starting_structure": "a calculated one from the Alexandria database"}, "ground_state": {"method": "r²SCAN", "program": "dft", "energy_above_hull_meV_per_atom": 57, "magnetic_order": "antiferromagnetic"}, "notes_on_the_results": {"notes": ["The plasma frequency is 4.29 eV in the ab plane and 2.59 along c, with a root mean square of 3.81. On their own k-mesh, these sums have 0.69 states per eV and atom at the Fermi level.", "The resistivity times λ is 9.06 × 10⁻¹⁶ Ω m² in the ab plane and 18.1 along c, with a harmonic mean of 10.9.", "The remaining notes are on the crystal's structure and ground state.", "In its magnetic order, a distortion shifts atoms by up to 0.02 Å, which is averaged out in the structure that is given."]}, "run_times": {"this_property": ["r²SCAN single point with band energies, 3 runs (8 atoms, 3,136 k-points, spin-polarised): from 58 s (bands at 234 k-points) to 78 s (bands at 623 k-points) on 16 vCPUs (AMD EPYC), summing to 3.3 min.", "BoltzTraP2, band interpolation and Boltzmann transport, 2 runs (8 atoms, 16 bands): 7 s (234 irreducible k-points) and 8 s (623 irreducible k-points) on 4 vCPUs (AMD EPYC).", "Together these used 53 vCPU-minutes."]}}